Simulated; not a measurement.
{"formula": "MnNiSb", "space_group": "F-43m", "property": "magnetic moments under pressure", "method": {"name": "r²SCAN, from cells of slightly less and more volume with the shape and atoms relaxed, at 0 K", "program": "dft", "known_error": "In our tests of r²SCAN on three strongly magnetic metals, the net moment's fall with pressure was within 12% of the measured one in two of them, but three times too small in YFe₂, and in 29 crystals whose d ln m/d ln V was 1 or more, another meta-GGA found no magnetic order in half, and typically differed by a factor of two in the rest."}, "notes": ["r²SCAN can give V, Cr or Mn moments that are too large, or that the real metal lacks, and may then make it far too soft. In one test, on ten metals in which a third or more of the atoms were of those elements and had at least 1 μB, three bulk moduli were 24 to 43% below the measured ones, and the rest within 18%.", "The values leave out spin–orbit coupling.", "The remaining notes are on the crystal's structure and ground state.", "r²SCAN can give a metal moments that are too large, or that the real one lacks, and can choose the wrong order.", "r²SCAN's large moments on Mn made several metals' volumes over 5% too large in our tests."], "caution": "The crystal's structure or ground state is in some doubt; see the notes after the results.", "structure": {"cell": {"a": 5.89}, "sites": [["Mn", "4a", 0, 0, 0], ["Ni", "4c", 0.25, 0.25, 0.25], ["Sb", "4b", 0.5, 0.5, 0.5]], "relaxed_in": "r²SCAN", "starting_structure": "a measured one from the Crystallography Open Database"}, "values": {"log_moment_slope_with_log_volume": 0.26, "hydrostatic_bulk_modulus_GPa": 110}, "ground_state": {"method": "r²SCAN", "program": "dft", "energy_above_hull_meV_per_atom": 0, "magnetic_order": "ferromagnetic"}, "notes_on_the_results": {"notes": ["With 2% less and more volume (steps of 0.02 in ln V), and the shape and atoms relaxed, in the same magnetic order, the pressure changes by +2.30 and −2.09 GPa, which is a bulk modulus of 110 GPa.", "The integral of the spin density's size, which is 1.55 μB per atom, changes by −0.52% when squeezed and by +0.50% when stretched, so d ln m/d ln V is 0.26. The net moment changes by −0.021 and +0.021 μB per formula unit.", "The remaining notes are on the crystal's structure and ground state.", "Learned potentials relaxed some other structures of this formula and put them higher, and DFT didn't calculate them, so one may still be lower."]}, "run_times": {"this_property": ["r²SCAN relaxation in a fixed cell, 3 runs (3 atoms, 16×16×16 k-mesh, spin-polarised, 1 step): 8 to 9 s each on 16 vCPUs (AMD EPYC), summing to 25 s."]}}